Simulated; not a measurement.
{"formula": "CsNaTiF6", "space_group": "Pbcm", "property": "orbital make-up of the electronic states", "method": {"name": "r²SCAN, with Löwdin's projections of the states", "program": "our DFT code", "known_error": "In our tests on 61 crystals, our DFT code and VASP agreed within 0.05 eV on a centre and 1 point on a share nine times in ten, but another choice of orbitals often changes a share by 10 to 60% of itself, and typically moves a centre by 0.1 eV, or by 0.3 for an early metal's d and 0.7 for a metal's p."}, "notes": ["Our DFT code projects the states on free atoms' orbitals, made orthogonal by Löwdin's method, and our own script averages over energy, so counts and shares are approximate.", "A shell's centre is the mean energy of the middle 80% of its filled states, over all its element's atoms, and its marks are the means around their 10% and 90% points. Its count includes its share of the bonds, so a formally empty shell has one too.", "What a shell has below the lowest energy that is counted, as in the 2s bands of N, O and F, is left out, so its count can be short.", "Energies are from the valence-band top, and states are counted down to −12 eV, or −17 for Cs 5p. A shell may have gaps between its marks, so its centre is a mean and needn't be a level. Weight in a distant band can pull a mark far out, and the centre too.", "The shares of the highest filled and the lowest empty state are means over any states that are degenerate with them. Those within 0.3 eV can differ, since a flatter band nearby can outweigh that state.", "The rest of the states lies in shells that aren't named, such as most elements' outer s, or in no orbital, as between the atoms. Most metals' empty p shells aren't projected on, so their neighbours' counts and shares take in part of that weight.", "The empty d shell of Cs isn't projected on, so the other atoms' shares take in part of that weight.", "These states are calculated without spin–orbit coupling, which would split Cs 5p.", "The remaining notes are on the crystal's structure and ground state.", "The gap of a halide in r²SCAN is typically 25 to 35% too narrow, by our tests."], "values": {"filled_shells": {"Cs 5p": {"electrons_per_atom": 6.0, "centre_eV": -4.03, "lower_mark_eV": -4.4, "upper_mark_eV": -2.6}, "Ti 3d": {"electrons_per_atom": 1.7, "centre_eV": -2.44, "lower_mark_eV": -3.0, "upper_mark_eV": -2.0}, "F 2p": {"electrons_per_atom": 5.6, "centre_eV": -1.28, "lower_mark_eV": -2.6, "upper_mark_eV": -0.3}}, "shares_within_0.3_eV_of_the_valence_band_top_percent": {"F 2p": 99, "the rest": 1}, "shares_within_0.3_eV_of_the_conduction_band_bottom_percent": {"Ti 3d": 81, "F 2p": 15, "the rest": 3}, "shares_of_the_highest_filled_state_percent": {"F 2p": 99, "the rest": 1}, "shares_of_the_lowest_empty_state_percent": {"Ti 3d": 82, "F 2p": 14, "the rest": 4}}, "structure": {"cell": {"a": 6.591, "b": 10.915, "c": 8.315}, "sites": [["Cs", "4c", 0.1675, 0.25, 0], ["Na", "4d", 0.2964, 0.5697, 0.25], ["Ti", "4d", 0.273, 0.9233, 0.25], ["F", "4d", -0.002, 0.4751, 0.25], ["F", "4d", 0.182, 0.7606, 0.25], ["F", "4d", 0.3601, 0.0882, 0.25], ["F", "4d", 0.4522, 0.3771, 0.25], ["F", "8e", 0.2697, 0.5751, 0.5258]], "relaxed_in": "r²SCAN", "starting_structure": "a calculated one from the Materials Cloud three-dimensional crystals database, as copied in the data set Massive Atomic Diversity"}, "ground_state": {"method": "r²SCAN", "program": "our DFT code", "energy_above_hull_meV_per_atom": 0, "magnetic_order": "none"}, "notes_on_the_results": {"notes": ["The highest energy at which Cs 5p holds most of the states is −3.73 eV, and the next band begins 0.70 eV above that."]}, "run_times": {"this_property": ["Our DFT code, r²SCAN single point with density of states (36 atoms, 36 k-points, 315-point k-mesh for the density of states): 56 s on 16 vCPUs (AMD EPYC)."]}}